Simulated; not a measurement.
{"formula": "Yb2OS2", "space_group": "P2_1/c", "property": "Bader charges", "method": {"name": "r²SCAN, with Bader's analysis of the density", "program": "our DFT code", "known_error": "In our tests on over 100 crystals, our DFT code's and VASP's mean charges of an element differed by 0.01 e in the median, and by about 0.3 e at most, in perchlorates, where our DFT code's match a calculation with all the electrons."}, "notes": ["Sites are numbered by element in the order of the structure's list, and are given only where an element's atoms differ by 0.05 e or more.", "A Bader charge is not an oxidation state: in a salt it's usually smaller, and in an alloy it also counts how the atoms share the space.", "Our own script averages the atoms' charges, and gives any maximum of the density on a bond between two like atoms of a non-metal or metalloid to those atoms.", "Electrons between the atoms, as in an electride, count as an atom's unless the density has a maximum there.", "The values leave out spin–orbit coupling.", "The remaining notes are on the crystal's structure and ground state.", "r²SCAN binds trivalent Yb too weakly, by about 0.6 eV for each Yb atom beyond its usual error, and divalent YbCl₂ by 0.4, in our tests against measurement. It also puts Yb's filled 4f levels too high, which narrows the gap of a compound of divalent Yb or closes it.", "r²SCAN can give a metal moments that are too large, or that the real one lacks, and can choose the wrong order."], "caution": "The crystal's structure or ground state is in some doubt; see the notes after the results.", "structure": {"cell": {"a": 8.224, "b": 6.862, "c": 6.682, "beta": 99.2}, "sites": [["Yb", "4e", 0.0701, 0.1431, 0.3169], ["Yb", "4e", 0.3561, 0.5533, 0.2527], ["O", "4e", 0.1164, 0.0887, 0.6476], ["S", "4e", 0.1787, 0.6332, 0.5757], ["S", "4e", 0.4269, 0.2256, 0.4708]], "relaxed_in": "r²SCAN", "starting_structure": "a calculated one from the Materials Project"}, "values": {"mean_charges_e": {"Yb": 1.96, "O": -1.39, "S": -1.26}, "charges_of_unlike_sites_e": {"Yb1": 2.0, "Yb2": 1.91, "S1": -1.29, "S2": -1.23}, "mean_basin_volumes_Å3": {"Yb": 13.7, "O": 12.8, "S": 26.5}}, "ground_state": {"method": "r²SCAN", "program": "our DFT code", "energy_above_hull_meV_per_atom": 55, "magnetic_order": "ferromagnetic", "kind_of_order_is_decided_in_this_method": false}, "notes_on_the_results": {"notes": ["The remaining notes are on the crystal's structure and ground state.", "The crystal's relaxation moved far from the starting structure.", "The magnetic order is undecided, since the lowest states are too close to rank with confidence.", "With an open 4f shell on Yb, the crystal may really have a gap: in our tests r²SCAN left none in NaYbS₂, to which HSE06 gave 2.2 eV."]}, "run_times": {"this_property": ["Our DFT code, r²SCAN single point with Bader charges (20 atoms, 240 k-points, spin-polarised): 5.8 min on 16 vCPUs (AMD EPYC)."]}}